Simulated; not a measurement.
{"formula": "Fe2RuGe", "space_group": "Pmmm", "property": "magnetic ground state among collinear orders", "method": {"name": "r²SCAN", "program": "dft", "known_error": "On metals of V to Ni other than oxides and halides in our tests, it told rightly whether a magnet has a net moment or is an antiferromagnet in 82 of 96, made strong magnets' net moments 14% too large on average, and gave moments to 13 of 22 that have no magnetic order. Its competing phases and elements may have used any of our builds. Put on one zero, their energies agreed within 0.13 meV per atom in nine of ten, but about one magnetic run in fifty ended in another state."}, "notes": ["The moments are spins alone, and a site's is that within a sphere whose radius is about 0.4 of its atom's shortest bond.", "A label such as Fe1 counts that element's sites, in the structure's order.", "r²SCAN puts the magnetic metals Cr, Fe and Co too low in energy beside many of their compounds, so one that has been made can seem unstable, most of all where that element is among its competing phases.", "Plain r²SCAN's moments in the antiferromagnetic metals that we tested were about right where the measured ones are large, but 1 to 2 μB too high where those are about 2 μB or less. Plain r²SCAN also gives moments, small or large, to many metals that have no magnetic order."], "caution": "Some of these results are doubtful; see the notes after them.", "values": {"magnetic_order": "antiferromagnetic", "kind_of_order_is_decided_in_this_method": true, "net_moment_μB_per_formula_unit": 0.0, "site_moments_μB": {"Fe1": [3.07, -3.07], "Fe2": [2.53, -2.53]}, "list_of_orders": [{"order": "the ground state's order (spins opposed in none of the Fe1–Fe2 pairs at 2.52 Å, none of the Fe1–Fe1 pairs at 3.00 Å and all at 4.22 Å)", "energy_meV_per_magnetic_atom": -21}, {"order": "spins opposed in none of the Fe1–Fe2 pairs at 2.52 Å, none of the Fe1–Fe1 pairs at 3.00 Å and half at 4.22 Å", "energy_meV_per_magnetic_atom": -7.8}, {"order": "parallel spins", "energy_meV_per_magnetic_atom": 0}, {"order": "spins opposed in all of the Fe1–Fe2 pairs at 2.52 Å, none of the Fe1–Fe1 pairs at 3.00 Å and all at 4.22 Å", "energy_meV_per_magnetic_atom": 325}]}, "structure": {"cell": {"a": 2.997, "b": 4.039, "c": 4.228}, "sites": [["Fe", "1a", 0, 0, 0], ["Fe", "1f", 0.5, 0.5, 0], ["Ru", "1d", 0.5, 0, 0.5], ["Ge", "1g", 0, 0.5, 0.5]], "relaxed_in": "r²SCAN", "starting_structure": "a calculated one from the Alexandria database"}, "ground_state": {"method": "r²SCAN", "program": "dft", "energy_above_hull_meV_per_atom": 98}, "notes_on_the_results": {"notes": ["By their coarse meshes of k-points, the list's energies can be several meV off.", "Spins are parallel out to 4.04 Å, and opposed in all of the Fe1–Fe1 pairs at 4.23 Å and in all of the Fe2–Fe2 pairs at 4.23 Å. The spins form alternating (001) layers, 4.2 Å apart.", "This is the lowest state found from 13 collinear starts. The list's distances and energies, per Fe, are from rougher runs with fewer k-points, on the structure relaxed from parallel spins. With the two compared states relaxed and with the full k-points, this state lies 23 meV per Fe below parallel spins. The list leaves out further states, from +143 up."]}}